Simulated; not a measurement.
{"formula": "KSb(CO3)2", "space_group": "C2/c", "property": "refractive index and optical absorption", "method": {"name": "r²SCAN by independent particles, moved to HSE06's gap, without excitons, local fields, phonons or spin–orbit coupling", "program": "dft", "known_error": "In our tests on 54 crystals with direct gaps over 1.2 eV, it missed the refractive index measured below the gap by 3% on average, while Abbe numbers were about a quarter too high, and absorption near the edge was often only half the measured."}, "notes": ["Local fields, which are strong in a molecule or a molecular ion, would lower the index most along its bonds, and can halve the birefringence, though they hardly changed a carbonate's. If p, d or f levels of Sb form a band edge, spin–orbit coupling mixes them, which can brighten a weak or forbidden transition, though not one that parity forbids, and can shrink the spread between polarisations.", "Coordinates of k are in the reciprocal axes of the conventional cell.", "The remaining notes are on the crystal's structure and ground state.", "The gap in r²SCAN is typically 20 to 30% too narrow, by our tests."], "caution": "Some of these results are doubtful; see the notes after them.", "structure": {"cell": {"a": 9.124, "b": 10.011, "c": 7.429, "beta": 117.24}, "sites": [["K", "4e", 0, 0.1402, 0.25], ["Sb", "4e", 0, 0.5736, 0.25], ["C", "8f", 0.2207, 0.3903, 0.2958], ["O", "8f", 0.0742, 0.4073, 0.1324], ["O", "8f", 0.1937, 0.2095, 0.6785], ["O", "8f", 0.2462, 0.0114, 0.5763]], "relaxed_in": "r²SCAN", "starting_structure": "a guess, made by putting other elements into a known structure and scaling its cell"}, "values": {"refractive_index_at_long_wavelengths": 1.69, "electronic_permittivity": 2.85, "refractive_index_at_589_nm": 1.72, "refractive_index_at_589_nm_by_polarisation": {"at 20° from c": 1.65, "along b": 1.73, "at 47° from a": 1.76}, "birefringence_at_long_wavelengths": 0.104, "birefringence_at_589_nm": 0.108, "abbe_number": 37, "onset_of_direct_absorption_at_1_per_μm_eV": 5.97, "onset_above_band_gap_eV": 0.15, "onset_of_direct_absorption_at_10_per_μm_eV": 6.1, "direct_absorption_at_589_nm_per_μm": 0, "efficiency_of_an_ideal_solar_cell_0.5_μm_thick_by_direct_absorption_percent": 0.0}, "ground_state": {"method": "r²SCAN", "program": "dft", "energy_above_hull_meV_per_atom": 28, "magnetic_order": "none"}, "notes_on_the_results": {"notes": ["Every transition is moved up by 0.98 eV, which makes the least direct gap 5.87 eV, as in HSE06. The band gap in HSE06 is 5.82 eV, and without phonons nothing is absorbed between the two.", "The transition across r²SCAN's least direct gap, at the zone-boundary point k = (0, 1, 0), is forbidden or nearly so: its Kane energy 2|p|²/m is under 0.01 eV. The first transition at that point whose mean Kane energy is 1 eV or more lies 0.36 eV higher.", "Some polarisation reaches 1 per μm at 5.95 eV, and at 6.09 eV all of them do, a spread of 0.14 eV. The first polarisation lies at 25° from c and the last perpendicular to the bc plane, 67° apart.", "Up to 13 eV, the mean ε₂, smoothed by 0.1 eV, has peaks of 3.6 at 6.6 eV, 3.6 at 7.4 eV and 3.9 at 8.9 eV.", "Spin–orbit coupling, which is left out, narrows the least direct gap by 0.08 eV, and may move the onsets by as much.", "The onsets share the error of HSE06's gap. In our tests on crystals other than halides to which it gave 4 to 6 eV, HSE06 missed 14 measured band gaps by 0.4 eV on average, nearly always too narrow, and 28 edges of absorption by as much, either way."]}, "run_times": {"this_property": ["HSE06 single point with band energies (20 atoms, 3×3×3 k-mesh, bands at 6 k-points): 36 s on 16 vCPUs (Intel Xeon).", "r²SCAN single point with independent-particle optics (20 atoms, 60 k-points, 132 bands, k·p interpolation between the k-points): 94 s on 4 vCPUs (Intel Xeon).", "r²SCAN single point with independent-particle optics (20 atoms, 60 k-points, 1 k-point for the optics, 40 empty bands): 36 s on 4 vCPUs (Intel Xeon).", "Together these used 18 vCPU-minutes."]}}